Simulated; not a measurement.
{"formula": "KBS4O14", "space_group": "Cc", "property": "band gap", "method": {"name": "HSE06, without phonons or spin–orbit coupling, but for the values that name the coupling", "program": "dft"}, "notes": ["Coordinates of k are in the reciprocal axes of the conventional cell."], "structure": {"cell": {"a": 11.512, "b": 14.755, "c": 13.786, "beta": 94.48}, "sites": [["K", "4a", 0.0008, 0.0144, 0.0005], ["K", "4a", 0.0871, 0.4684, 0.577], ["B", "4a", 0.2594, 0.237, 0.8075], ["B", "4a", 0.3086, 0.2175, 0.295], ["S", "4a", 0.1491, 0.0799, 0.7625], ["S", "4a", 0.1815, 0.2168, 0.4501], ["S", "4a", 0.227, 0.4086, 0.8488], ["S", "4a", 0.2828, 0.1575, 0.1159], ["S", "4a", 0.3185, 0.3443, 0.1559], ["S", "4a", 0.3717, 0.3566, 0.7017], ["S", "4a", 0.3901, 0.0894, 0.8233], ["S", "4a", 0.4309, 0.2027, 0.4608], ["O", "4a", 0.053, 0.0411, 0.8059], ["O", "4a", 0.122, 0.133, 0.435], ["O", "4a", 0.133, 0.2876, 0.5032], ["O", "4a", 0.134, 0.4266, 0.7777], ["O", "4a", 0.1558, 0.1811, 0.7893], ["O", "4a", 0.1643, 0.0659, 0.6625], ["O", "4a", 0.1971, 0.1097, 0.0572], ["O", "4a", 0.2201, 0.2561, 0.3545], ["O", "4a", 0.2273, 0.4048, 0.1755], ["O", "4a", 0.2317, 0.3078, 0.8772], ["O", "4a", 0.2444, 0.4619, 0.9345], ["O", "4a", 0.2536, 0.2634, 0.0913], ["O", "4a", 0.2546, 0.1537, 0.2231], ["O", "4a", 0.2627, 0.0401, 0.8274], ["O", "4a", 0.2868, 0.2779, 0.7138], ["O", "4a", 0.3072, 0.1901, 0.5088], ["O", "4a", 0.3296, 0.4081, 0.6188], ["O", "4a", 0.3504, 0.4177, 0.799], ["O", "4a", 0.3582, 0.1863, 0.8542], ["O", "4a", 0.3657, 0.2927, 0.2471], ["O", "4a", 0.398, 0.1693, 0.3561], ["O", "4a", 0.4034, 0.1423, 0.1068], ["O", "4a", 0.4146, 0.3747, 0.1063], ["O", "4a", 0.4223, 0.0868, 0.7261], ["O", "4a", 0.4586, 0.2967, 0.4623], ["O", "4a", 0.4594, 0.0486, 0.9006], ["O", "4a", 0.4901, 0.3304, 0.7138], ["O", "4a", 0.5067, 0.1388, 0.5089]], "relaxed_in": "r²SCAN", "starting_structure": "a calculated one from the Materials Project"}, "values": {"band_gap_eV": 7.86, "gap_type": "indirect, but nearly direct", "valence_top_at": "zone-boundary point k = (0.5, 0.5, −0.5)", "conduction_bottom_at": "Γ", "least_direct_gap_eV": 7.88, "least_direct_gap_at": "Γ", "band_gap_with_spin_orbit_eV": 7.86}, "ground_state": {"method": "r²SCAN", "program": "dft", "energy_above_hull_meV_per_atom": 0, "band_gap_eV": 6.59, "magnetic_order": "none"}, "notes_on_the_results": {"notes": ["Spin–orbit coupling doesn't change the gap in r²SCAN on this structure, and so is taken not to change HSE06's."], "on_the_method": {"known_error": "In our tests on 19 crystals other than halides to which it gave over 6 eV, HSE06 missed the measured gap, mostly an edge of absorption, by 0.65 eV on average, and was usually too narrow."}}, "run_times": {"this_property": ["HSE06 single point with band energies (80 atoms, 4 k-points, bands at 3 k-points): 94 s on 32 vCPUs (Intel Xeon).", "r²SCAN+SOC single point with band energies (80 atoms, 8 k-points, with a search for the band edges over many further k-points): 17 min on 16 vCPUs (Intel Xeon).", "Together these used 5.3 vCPU-hours.", "Of these, the runs added for a study of the band edges with spin–orbit coupling (methods run: r²SCAN+SOC) used 4.5 vCPU-hours.", "A calculation may also rest on runs that weren't added for it."]}}